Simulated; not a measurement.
{"property": "binding of a point defect to a dislocation", "host": "GaN", "host_structure": "wurtzite", "dislocation": "threading screw (c-type) dislocation", "burgers_vector": "[0001], 5.18 Å long", "line": "[0001]", "form": "a bonding that the learned potential proposed", "defect": "Si in place of Ga", "series": ["Substitutes for Ga, and its vacancy, at the threading screw (c-type) dislocation in GaN, by defect", "Si in place of Ga at the dislocations of GaN, by dislocation"], "definition": "The defect's energy in the perfect crystal less that at its best place found at the core, each over the same cell without it, so that a positive value means attraction. The defect is defined by the atoms added and removed, and may take any shape. The main value has the Fermi level at the middle of each method's own gap, and on each side the charge that HSE06 makes stable there, among those found. The cores' own bands keep their filling.", "cell": "A periodic cell of 672 atoms, 10.4 Å long along the line, has two straight dislocations of opposite sign. Each lies 18 Å from the nearest other, and the cell was strained to cancel its mean stress, except along the line. One dislocation takes the defect.", "method": "Plane-wave PAW DFT in our DFT code, at 0 K, with no vibrations or spin–orbit coupling. Every run has a cutoff of 330 eV (the middle of its fade, and below the program's default for many elements) and Gaussian smearing of 0.01 eV. r²SCAN relaxed the structures, at its own lattice. The values in HSE06 and a dielectric-dependent r²SCAN hybrid (18.4% exact exchange, which is 1/ε∞ in r²SCAN) are single points on those. Each supercell's energy follows our DFT code's search for lower electronic states, magnetic ones included. The reference is a perfect supercell of 672 atoms with the same length along the line. Forces are under 0.02 eV/Å, at the k-point (¼, ¼, ¼). Charged cells have Kumagai and Oba's correction, with r²SCAN's static permittivity (a mean of 9.9), and the two cells are aligned by the potential at the atoms farthest from the cores. A charge counts only where our own test finds its carriers bound to the defect, and not spread through the cell or along a core. A carrier that only a hybrid's own relaxation would trap is missed.", "search": "At the core the learned potential PET-MAD made 62 relaxations, from unlike sites and from random leaps. At each charge of the main search another learned potential relaxed 41 starts. DFT relaxed 34 structures: the lowest of those and some sites picked for their strain or bonding, and at other charges its own lowest and some with a bond opened. The perfect crystal was searched likewise, with 3 in DFT.", "known_errors": "This kind of calculation missed its small check against measurements. In Si, r²SCAN binds neutral O 44% and neutral B 90% more strongly than measured, and neutral Au 53% more weakly, though measurements average over sites. A weaker check of sites, mostly against images of nitride alloys, passed with 9 of 10: in eight cases in GaN, AlN and diamond (four from one experiment) r²SCAN puts the solute on the observed side of the core, as its size alone would, and in GaN it picks the dislocation that gathers more Al, but not the one that gathers more Mg. Binding energies in other hosts, and the charge levels, are unchecked. In 15 repeats, a cell with 1.8 times the atoms changed r²SCAN's binding by 0.025 eV (3%) on average, and by up to 0.08 eV (20%) for a charged dopant in GaAs. In 5, a longer line changed it by 0.016 eV (1%) on average. In 29 random cases, two searches from different seeds, one twice as wide and neither with exchanges of atoms, gave main values within 0.05 eV in 25. For a vacancy and an interstitial in SiC they differed by 0.6 and 0.7 eV (19 and 66%). In 6 cases the energy at some charge differed by over 0.1 eV, so the other charges and the levels are less sure. On 67 bindings in 14 semiconductors, r²SCAN in VASP differed by 0.024 eV (2%) on average, and at most by 0.18 eV (43%), for Cu in InP. That leaves out five in which VASP ended in another spin state, and those in which it gave no value. In 58 tests of r²SCAN, PBEsol and RPBE on small cells, these settings gave forces within 0.5% of those at 600 eV with the default cores.", "charge": {"at_the_core": 1, "in_the_perfect_crystal": 1}, "binding_energy_eV": {"r²SCAN": 0.47, "HSE06": 0.48, "dielectric-dependent r²SCAN hybrid": 0.48}, "agreement": "All find attraction. They span 0.01 eV, or 2% of their mean size.", "by_charge": {"+2": {"r²SCAN at the core": "leaves holes in a band", "r²SCAN in the perfect crystal": "not calculated"}, "+1": {"r²SCAN at the core": "4 N at 1.74–1.78 Å, 0.0 μB", "r²SCAN in the perfect crystal": "4 N at 1.78–1.79 Å, 0.0 μB", "binding_eV": {"r²SCAN": 0.47, "HSE06": 0.48}}, "0": {"r²SCAN at the core": "4 N at 1.71–1.77 Å, 1.0 μB", "r²SCAN in the perfect crystal": "leaves electrons in a band"}, "−1": {"r²SCAN at the core": "3 N at 1.68–1.86 Å, 0.0 μB", "r²SCAN in the perfect crystal": "leaves electrons in a band"}, "−2": {"r²SCAN at the core": "4 N at 1.66–1.78 Å, 1.0 μB, but not stable while the clean core is neutral, so the core itself may hold these carriers", "r²SCAN in the perfect crystal": "not calculated"}, "−3": {"r²SCAN at the core": "4 N at 1.65–1.78 Å, 0.0 μB, but not stable while the clean core is neutral, so the core itself may hold these carriers", "r²SCAN in the perfect crystal": "not calculated"}}, "charge_levels": {"about": "Transitions between the charges that count, in eV above the perfect crystal's valence edge, so with no shallow, hydrogen-like ones. HSE06 has only the charges that r²SCAN makes stable, or nearly so, in or near its gap, at the core or in the crystal. The core's are given only within the window in which the clean core stays neutral, as judged by the clean array's bands and by opening a bond to trap two carriers, with like trials of one.", "r²SCAN": {"crystal's_gap": 2.37, "in_the_perfect_crystal": "none found", "window": [1.02, 2.25], "at_the_core": {"+1/−1": 2.11}, "binding_eV_with_the_Fermi_level_at_the_window's_ends": [0.47, 0.76]}, "HSE06": {"crystal's_gap": 3.21, "in_the_perfect_crystal": "none found", "window": [1.36, 3.07], "at_the_core": {"+1/−1": 2.64}, "binding_eV_with_the_Fermi_level_at_the_window's_ends": [0.48, 1.35]}}, "by_place": {"about": "r²SCAN's binding at each unlike place that it relaxed, with the charge +1 there and in the perfect crystal.", "columns": ["x from the core's middle (Å)", "y", "the clean site's volume (% over the crystal's)", "nearest atoms", "binding (eV)"], "rows": [[1.9, -3.5, -3.5, "4 N at 1.74–1.78 Å", 0.47], [0.3, -1.0, 9.0, "3 N at 1.71–1.85 Å", 0.3], [1.9, 0.3, -2.9, "4 N at 1.68–1.90 Å", 0.28], [3.4, -0.7, -1.4, "4 N at 1.70–1.85 Å", 0.25], [-3.0, 3.1, -2.4, "4 N at 1.75–1.80 Å", 0.21], [-10.8, -8.9, 0.0, "4 N at 1.78–1.79 Å", 0.03, "between the dislocations"], [0.1, 3.1, 0.9, "4 N at 1.74–1.77 Å", -0.08], [1.8, 2.5, 2.4, "3 N at 1.69–1.84 Å", -1.05], [1.8, 2.7, 2.4, "3 N at 1.66–1.73 Å", -1.34]]}, "structures_in_r²SCAN": {"about": "Of the main states. Atoms are given in Å from the guest, with z along the line, and at the core y normal to {1-100}. The crystal's nearest neighbours are 1.95 Å apart. A Löwdin charge depends on its basis, and suits only a comparison of the two places.", "clean_core": {"period_ang": 5.18, "in_5.18_ang_of_line": {"rings_of_3_4_5_or_7_atoms": {"4": 2, "7": 12}, "atoms_without_their_four_usual_neighbours": {"Ga bonded to 1 Ga and 3 N": 2, "N bonded to 3 Ga and 1 N": 2}}, "shortest_and_longest_bonds_ang": {"Ga–N": [1.88, 2.18], "Ga–Ga": [2.25, 2.25], "N–N": [1.48, 1.48]}, "least_and_greatest_bond_angle_deg": [73, 135]}, "at_the_core": {"ang_from_the_core's_middle": 4.0, "clean_site's_Voronoi_volume_percent_over_the_crystal's": -3.5, "clean_site's_neighbours": {"N": 4}, "electron's_potential_energy_at_the_clean_site_over_the_far_atoms'_eV": 0.15, "nearest_atoms": "4 N at 1.74–1.78 Å", "ang_off_its_site": 0.03, "host_atoms_that_moved_over_0.3_bonds": 0, "Lowdin_charge_e": 1.46, "moment_added_to_the_cell_muB": 0.0, "charge_correction_eV": 0.05, "atoms": ["Si 0.00 0.00 0.00", "N -1.34 0.76 -0.82", "N 1.46 0.91 -0.30", "N -0.06 0.09 1.77", "N 0.03 -1.64 -0.69", "Ga 1.48 0.97 -2.27", "Ga -0.09 -1.77 2.45", "Ga -1.69 1.08 2.28", "Ga -1.65 2.57 -0.22", "Ga 1.56 -2.70 0.03", "Ga 3.11 0.03 0.35", "Ga -1.65 -2.66 -0.35", "Ga -0.09 -1.73 -2.71", "Ga 1.47 2.79 0.70", "Ga -3.18 0.06 -0.68", "N -0.05 0.12 -3.26", "N -3.17 0.11 1.26", "Ga 1.51 0.99 2.94", "Ga -1.67 1.08 -2.87"]}, "in_the_perfect_crystal": {"nearest_atoms": "4 N at 1.78–1.79 Å", "ang_off_its_site": 0.0, "host_atoms_that_moved_over_0.3_bonds": 0, "Lowdin_charge_e": 1.46, "moment_added_to_the_cell_muB": 0.0, "charge_correction_eV": 0.06, "atoms": ["Si 0.00 0.00 0.00", "N 1.45 -0.84 -0.59", "N 0.00 1.68 -0.59", "N -1.46 -0.84 -0.59", "N 0.00 0.00 1.79", "Ga 1.60 -0.92 2.57", "Ga 0.00 1.85 2.57", "Ga -1.60 -0.92 2.57", "Ga 1.57 -0.91 -2.60", "Ga 0.00 1.82 -2.60", "Ga -1.58 -0.91 -2.60", "Ga 3.17 0.02 0.01", "Ga 1.57 -2.76 0.01", "Ga 1.60 2.74 0.01", "Ga -1.57 -2.76 0.01", "Ga -1.60 2.74 0.01", "Ga -3.17 0.02 0.01", "N 0.00 0.00 -3.25"]}}, "run_times": ["r²SCAN relaxation of the host alone in the dipole's cell, with a search for lower electronic states, in our DFT code (672 atoms): 733 s on 32 vCPUs (AMD EPYC).", "a search of a defect's sites and shapes, with the learned potential PET-MAD, 2 runs (672 atoms): 153 to 277 s each on 16 vCPUs (AMD EPYC).", "r²SCAN relaxation of the defect in the dipole's cell, with a search for lower electronic states, in our DFT code, 21 runs (672 atoms): 709 to 3,932 s each on 32 vCPUs (AMD EPYC, Intel Xeon).", "relaxations with a learned potential, and not DFT, 9 runs (672 atoms): 5 to 18 s each on one shared H100.", "r²SCAN relaxation of the defect in the dipole's cell, with a search for lower electronic states, in our DFT code, 13 runs (672 atoms): 43 to 175 s each on one H100.", "r²SCAN relaxation of the host after the guest has left, in the dipole's cell, with a search for lower electronic states, in our DFT code, 5 runs (672 atoms): 44 to 53 s each on one H100.", "r²SCAN relaxation of the host after the guest has left, in the dipole's cell, with a search for lower electronic states, in our DFT code, 2 runs (672 atoms): 1,345 to 1,541 s each on 32 vCPUs (AMD EPYC, Intel Xeon).", "HSE06 single point of the defect in the dipole's cell, with a search for lower electronic states, in our DFT code, 2 runs (672 atoms): 82 to 94 s each on one H100.", "HSE06 single point of the host alone in the dipole's cell, with a search for lower electronic states, in our DFT code (672 atoms): 83 s on one H200.", "HSE06 single point of the defect in the dipole's cell, with a search for lower electronic states, in our DFT code (672 atoms): 106 s on one H200.", "r²SCAN relaxation of carriers that the clean core traps, in the dipole's cell, with a search for lower electronic states, in our DFT code, 8 runs (672 atoms): 875 to 9,835 s each on 32 vCPUs (AMD EPYC, AMD EPYC 9755, Intel Xeon).", "HSE06 single point of carriers that the clean core traps, in the dipole's cell, with a search for lower electronic states, in our DFT code (672 atoms): 83 s on one H200.", "HSE06 single point of carriers that the clean core traps, in the dipole's cell, with a search for lower electronic states, in our DFT code, which lacked memory, which ended unfinished, 2 runs: 1,740 to 2,451 s each on 60 vCPUs (AMD EPYC).", "HSE06 single point of carriers that the clean core traps, in the dipole's cell, with a search for lower electronic states, in our DFT code, 2 runs (672 atoms): 4,085 to 4,305 s each on 32 vCPUs (Intel Xeon).", "dielectric-dependent r²SCAN hybrid single point of the defect in the dipole's cell, with a search for lower electronic states, in our DFT code (672 atoms): 112 s on one H200.", "dielectric-dependent r²SCAN hybrid single point of the host alone in the dipole's cell, with a search for lower electronic states, in our DFT code (672 atoms): 111 s on one H100.", "r²SCAN relaxation of the host alone in the perfect supercell, with a search for lower electronic states, in our DFT code (672 atoms): 531 s on 32 vCPUs (AMD EPYC).", "r²SCAN relaxation of the defect in the perfect supercell, with a search for lower electronic states, in our DFT code, 3 runs (672 atoms): 647 to 833 s each on 32 vCPUs (AMD EPYC).", "HSE06 single point of the defect in the perfect supercell, with a search for lower electronic states, in our DFT code (672 atoms): 81 s on one H100.", "HSE06 single point of the host alone in the perfect supercell, with a search for lower electronic states, in our DFT code (672 atoms): 81 s on one H100.", "dielectric-dependent r²SCAN hybrid single point of the defect in the perfect supercell, with a search for lower electronic states, in our DFT code (672 atoms): 98 s on one H200.", "dielectric-dependent r²SCAN hybrid single point of the host alone in the perfect supercell, with a search for lower electronic states, in our DFT code (672 atoms): 99 s on one H200."]}